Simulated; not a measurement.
{"material": "amorphous SiO₂/largely crystalline HfO₂ with an oxide layer of 50% La and 50% Tm", "family": "dipole layers between amorphous silica and largely crystalline hafnia", "design": {"dopant": "La", "codopant": "Tm", "share": 50}, "added_cations_1e14_per_cm2": {"La": 3.63, "Tm": 3.63}, "method": "Learned potentials made this structure. NEP89 quenched the two films, and PET-MAD relaxed them, and then, with every mass set to 25 u, melted the middle of the stack at 5000 K, held it at 3200 K for 4.5 ps, cooled it to 1400 K in 9 ps and then to 100 K, and relaxed it. r²SCAN in our DFT code at 500 eV (PAW, Γ point, dipole correction) then relaxed it for up to 12 steps, towards 0.12 eV/Å. Atoms tagged 0 stayed where the potentials put them, and those tagged 2 moved as one body. The undoped stacks' and crystalline oxides' values were calculated beforehand in our DFT code, with the same PAW files. A threshold shift is the vacuum step of a blank, which is the same stack with a layer of HfO₂, less this stack's. The learned potential is poor for open 4f shells, so it melted Lu in place of Tm, and only the DFT relaxation tells the two apart. There Tm is trivalent, with its 4f electrons held in the core, so their levels are left out of the gap.", "check_against_measurements": "This method missed its check: for six elements, differences between mean shifts were 0.32 V off, where 0.25 was allowed and predicting no change gives 0.44. That supports a large change's direction, and not its size. The other quantities are unchecked. No measured shift was compared for Tm.", "limits": "There is no silicon channel, gate metal or fixed charge, and the layer was put at the interface by hand. The potentials have no explicit long-range electrostatics. PET-MAD's energies favour large dipoles more than r²SCAN's do, so it probably exaggerates differences between layers. The slab's free faces can set its gap. The melt's height is fixed by an assumed volume for each oxide, which the added thickness mostly repeats.", "note": "This is one small glass. Its step scatters from glass to glass by 0.6 to 1.2 V, depending on the layer, so only the mean of many is a prediction. A state's shares are as our DFT code divides it among the atoms, and another division would give other shares.", "caution": "Some of these results are doubtful; see the notes after them.", "zero_of_the_shifts": "The blank only adds HfO₂ to HfO₂, which should shift nothing, yet its vacuum step lies 0.26 ± 0.05 V from that of the stack with no layer, for an unknown cause. So the zero of these shifts is unsure by about that much, and those from the blank were mostly more negative than the measured ones.", "threshold_shift_of_all_cells_V": {"mean": -0.441, "standard_error": 0.075, "cells": 128, "mean_from_the_stack_with_no_layer": -0.177}, "r2SCAN": {"vacuum_step_hafnia_less_silica_eV": 0.139, "slab_gap_eV": 3.94, "highest_filled_state_shares": {"Si": 0.0, "O": 0.95, "Hf": 0.04, "Tm": 0.0, "La": 0.0}, "lowest_empty_state_shares": {"Si": 0.01, "O": 0.09, "Hf": 0.0, "Tm": 0.0, "La": 0.91}, "threshold_shift_V": -2.281, "largest_force_left_eV_per_angstrom": 0.455, "dopants": {"La": {"effective_coordination_number": 4.55, "oxygen_bond_angstrom": 2.381, "share_of_its_oxygens_on_Si": 0.75, "share_of_its_oxygens_on_Hf": 0.3}, "Tm": {"effective_coordination_number": 5.26, "oxygen_bond_angstrom": 2.222, "share_of_its_oxygens_on_Si": 0.7, "share_of_its_oxygens_on_Hf": 0.45}}, "Si_O_Si_bridges": 37, "oxygens_on_one_Si": 22, "O_O_bonds": 0}, "structure_from_the_learned_potentials": {"cell_angstrom": [10.5, 10.5, 29.0], "elements": "Si Si O O O Si O Si Si O O Si O O Si O O O O O O Si O O Si Si Si Si O O O Si O O O O Si O Si O O O O O Si O O O Si O O Si O Si O O Si O O O Si O Si O O O O O Si O Si O Hf O Hf O O O O O O O O O Hf Hf Hf Hf O O O O O O O Hf Hf Hf O O O O O Hf Hf O O O O Hf O Hf O O O Hf O Hf Hf O Hf O O Hf O O O O Hf Hf Hf O Hf O O O O O Hf O Hf O O O Tm O Tm O La La O O O O O Tm O O La O O Tm La O", "tags": "11010011101110000100101101000010011000100000001101111100010111110011101111111111112121212122211211222122222122221212212212121221212111212111122211111111111111111111", "positions_angstrom": [[8.74, 4.417, 14.571], [5.74, 7.507, 9.374], [6.332, 1.3, 5.036], [0.506, 7.691, 18.321], [5.314, 8.679, 8.244], [4.929, 1.329, 5.89], [9.029, 9.441, 11.427], [6.246, 4.344, 12.778], [4.641, 7.661, 16.488], [9.841, 3.925, 6.764], [4.231, 0.12, 9.743], [1.791, 5.8, 11.544], [1.924, 1.297, 10.221], [1.359, 10.039, 5.283], [8.41, 9.022, 7.231], [3.289, 8.158, 5.463], [5.456, 6.79, 6.26], [10.363, 2.488, 11.4], [3.045, 9.826, 7.476], [9.927, 9.384, 6.802], [4.509, 6.563, 9.817], [8.284, 3.799, 7.225], [9.834, 0.724, 9.56], [7.334, 0.56, 10.542], [10.483, 0.13, 5.928], [6.168, 7.45, 12.387], [7.74, 1.018, 5.811], [6.879, 6.454, 6.954], [4.402, 2.863, 5.97], [0.426, 1.409, 6.798], [9.091, 8.735, 16.388], [3.821, 6.833, 6.242], [3.861, 0.31, 5.2], [8.35, 10.293, 14.401], [4.875, 3.565, 13.212], [8.003, 7.577, 6.626], [0.567, 2.962, 7.19], [3.082, 6.84, 7.721], [0.426, 1.867, 10.008], [7.867, 2.301, 6.797], [8.279, 9.181, 8.823], [9.19, 0.723, 5.057], [6.716, 6.516, 8.574], [3.444, 5.372, 5.616], [4.472, 10.071, 8.249], [1.948, 3.514, 6.615], [2.319, 0.07, 20.034], [5.262, 8.645, 12.995], [2.856, 9.693, 5.846], [8.836, 5.866, 15.199], [0.133, 8.788, 14.141], [3.394, 5.812, 8.934], [5.813, 5.9, 12.605], [9.681, 9.653, 15.158], [8.104, 3.951, 8.817], [0.556, 2.949, 8.808], [3.469, 4.04, 6.566], [4.064, 1.487, 11.868], [7.447, 10.14, 6.593], [7.608, 7.763, 13.067], [4.613, 1.902, 13.36], [6.373, 7.944, 10.796], [0.362, 3.383, 12.673], [2.233, 5.476, 9.967], [3.98, 4.497, 8.071], [5.157, 0.792, 7.424], [0.417, 6.628, 11.521], [2.861, 6.548, 12.484], [8.657, 10.213, 10.061], [7.414, 4.981, 6.529], [3.136, 0.499, 10.94], [1.577, 4.306, 12.174], [7.573, 6.409, 19.863], [0.519, 4.912, 18.355], [7.608, 1.189, 19.836], [6.788, 3.712, 11.432], [9.293, 0.027, 20.019], [5.822, 3.177, 16.512], [2.594, 9.765, 11.75], [4.206, 10.192, 18.299], [4.326, 7.591, 18.149], [9.329, 2.599, 20.271], [2.341, 9.528, 23.955], [5.825, 7.829, 20.276], [2.339, 2.844, 22.429], [2.306, 3.793, 18.576], [5.838, 8.093, 22.435], [9.435, 9.039, 18.527], [4.089, 6.689, 21.949], [5.916, 2.597, 20.242], [9.34, 9.524, 23.96], [7.588, 9.211, 22.142], [2.338, 1.468, 23.902], [9.328, 7.823, 20.273], [4.044, 2.495, 18.446], [4.091, 0.178, 23.527], [5.907, 9.155, 18.656], [9.281, 3.879, 18.666], [2.339, 6.718, 23.905], [0.589, 9.211, 22.139], [0.592, 6.69, 21.948], [7.203, 4.114, 14.082], [0.589, 3.961, 22.137], [5.839, 2.844, 22.43], [7.59, 0.177, 23.528], [2.337, 4.276, 23.956], [7.587, 6.691, 21.949], [4.024, 4.938, 18.111], [4.088, 1.44, 21.946], [7.59, 5.428, 23.528], [0.592, 1.439, 21.944], [9.339, 2.844, 22.429], [9.274, 5.283, 20.126], [5.84, 4.272, 23.959], [5.905, 0.066, 20.141], [4.089, 5.428, 23.53], [7.59, 1.44, 21.945], [0.516, 2.317, 15.895], [0.59, 5.427, 23.527], [9.34, 6.714, 23.902], [0.562, 1.119, 19.776], [4.09, 3.962, 22.141], [2.426, 7.773, 20.223], [9.339, 8.094, 22.433], [7.516, 10.401, 18.112], [4.092, 9.214, 22.138], [9.339, 1.464, 23.898], [0.555, 10.231, 18.254], [2.34, 8.094, 22.432], [4.072, 1.08, 19.838], [0.59, 0.178, 23.525], [2.37, 5.276, 20.025], [4.077, 6.37, 19.812], [0.294, 2.39, 18.091], [5.839, 9.522, 23.964], [10.484, 0.437, 15.749], [9.34, 4.274, 23.957], [2.155, 2.583, 20.218], [5.79, 3.747, 18.524], [9.162, 3.222, 15.681], [0.587, 6.407, 19.828], [5.84, 1.462, 23.897], [7.59, 3.962, 22.139], [5.836, 6.713, 23.904], [7.513, 7.012, 16.347], [5.905, 8.724, 16.509], [2.325, 9.043, 18.472], [3.248, 8.134, 15.872], [4.04, 4.117, 15.515], [6.546, 2.592, 9.63], [2.073, 3.454, 16.496], [9.626, 4.307, 13.209], [5.826, 5.285, 19.957], [7.633, 5.119, 18.102], [6.051, 1.168, 13.631], [9.659, 7.808, 12.576], [3.69, 1.856, 14.64], [0.824, 2.527, 13.947], [2.827, 8.503, 13.568], [7.612, 7.764, 18.358], [5.379, 6.324, 15.924], [7.102, 10.078, 12.685], [7.132, 1.391, 16.084], [7.649, 2.517, 18.256]]}, "structure_after_r2SCAN": {"cell_angstrom": [10.5, 10.5, 29.0], "elements": "Si Si O O O Si O Si Si O O Si O O Si O O O O O O Si O O Si Si Si Si O O O Si O O O O Si O Si O O O O O Si O O O Si O O Si O Si O O Si O O O Si O Si O O O O O Si O Si O Hf O Hf O O O O O O O O O Hf Hf Hf Hf O O O O O O O Hf Hf Hf O O O O O Hf Hf O O O O Hf O Hf O O O Hf O Hf Hf O Hf O O Hf O O O O Hf Hf Hf O Hf O O O O O Hf O Hf O O O Tm O Tm O La La O O O O O Tm O O La O O Tm La O", "tags": "11010011101110000100101101000010011000100000001101111100010111110011101111111111112121212122211211222122222122221212212212121221212111212111122211111111111111111111", "positions_angstrom": [[8.829, 4.614, 14.357], [5.76, 7.529, 9.386], [6.332, 1.3, 5.036], [0.358, 7.774, 17.91], [5.314, 8.679, 8.244], [4.929, 1.329, 5.89], [8.996, 9.214, 11.396], [6.327, 4.412, 12.688], [4.501, 7.923, 16.093], [9.841, 3.925, 6.764], [4.282, 0.124, 9.735], [1.915, 5.734, 11.591], [1.992, 1.361, 10.087], [1.359, 10.039, 5.283], [8.41, 9.022, 7.231], [3.289, 8.158, 5.463], [5.456, 6.79, 6.26], [10.261, 2.408, 11.261], [3.045, 9.826, 7.476], [9.927, 9.384, 6.802], [4.538, 6.565, 9.816], [8.284, 3.799, 7.225], [10.003, 0.528, 9.54], [7.516, 0.577, 10.53], [10.483, 0.13, 5.928], [5.982, 7.544, 12.404], [7.74, 1.018, 5.811], [6.879, 6.454, 6.954], [4.402, 2.863, 5.97], [0.426, 1.409, 6.798], [8.958, 8.907, 16.054], [3.821, 6.833, 6.242], [3.861, 0.31, 5.2], [8.345, 10.598, 14.205], [4.936, 3.642, 13.033], [8.003, 7.577, 6.626], [0.567, 2.962, 7.19], [3.082, 6.84, 7.721], [0.455, 1.796, 9.934], [7.867, 2.301, 6.797], [8.279, 9.181, 8.823], [9.19, 0.723, 5.057], [6.716, 6.516, 8.574], [3.444, 5.372, 5.616], [4.472, 10.071, 8.249], [1.948, 3.514, 6.615], [2.215, 0.146, 19.584], [4.949, 8.638, 12.905], [2.856, 9.693, 5.846], [8.896, 6.219, 14.592], [-0.039, 8.817, 13.905], [3.415, 5.827, 8.934], [5.896, 5.952, 12.485], [9.637, 9.85, 14.895], [8.104, 3.951, 8.817], [0.556, 2.949, 8.808], [3.469, 4.04, 6.566], [4.049, 1.654, 11.698], [7.447, 10.14, 6.593], [7.354, 7.96, 13.217], [4.61, 2.009, 13.188], [6.34, 8.039, 10.814], [0.304, 3.352, 12.467], [2.23, 5.591, 9.96], [3.98, 4.497, 8.071], [5.157, 0.792, 7.424], [0.682, 6.756, 11.796], [3.054, 6.217, 12.624], [8.77, 10.109, 10.084], [7.414, 4.981, 6.529], [3.157, 0.576, 10.866], [1.563, 4.186, 11.935], [7.435, 6.481, 19.423], [0.404, 4.99, 17.951], [7.472, 1.295, 19.435], [6.938, 3.78, 11.376], [9.144, 0.109, 19.661], [5.636, 3.415, 16.116], [2.572, 9.882, 11.682], [4.142, 10.362, 17.84], [4.25, 7.74, 17.737], [9.17, 2.685, 19.826], [2.195, 9.592, 23.537], [5.685, 7.899, 19.884], [2.192, 2.908, 22.012], [2.198, 3.888, 18.213], [5.692, 8.157, 22.017], [9.275, 9.137, 18.182], [3.943, 6.754, 21.531], [5.782, 2.684, 19.836], [9.194, 9.589, 23.542], [7.442, 9.276, 21.724], [2.192, 1.532, 23.484], [9.159, 7.884, 19.854], [3.933, 2.614, 18.048], [3.945, 0.243, 23.109], [5.781, 9.252, 18.337], [9.142, 3.954, 18.189], [2.193, 6.783, 23.487], [0.443, 9.276, 21.721], [0.446, 6.755, 21.53], [7.283, 4.234, 13.989], [0.443, 4.026, 21.719], [5.693, 2.909, 22.012], [7.444, 0.242, 23.11], [2.191, 4.341, 23.538], [7.441, 6.756, 21.531], [3.88, 5.087, 17.697], [3.942, 1.505, 21.528], [7.443, 5.492, 23.11], [0.445, 1.504, 21.526], [9.193, 2.908, 22.011], [9.129, 5.354, 19.663], [5.694, 4.337, 23.541], [5.755, 0.146, 19.792], [3.943, 5.492, 23.112], [7.444, 1.504, 21.527], [0.49, 2.4, 15.668], [0.444, 5.492, 23.109], [9.194, 6.779, 23.484], [0.435, 1.181, 19.408], [3.943, 4.027, 21.723], [2.301, 7.858, 19.769], [9.193, 8.158, 22.016], [7.371, 10.462, 17.778], [3.946, 9.279, 21.72], [9.193, 1.528, 23.48], [0.386, 10.303, 17.907], [2.194, 8.159, 22.014], [3.942, 1.192, 19.432], [0.444, 0.243, 23.108], [2.241, 5.356, 19.644], [3.932, 6.474, 19.398], [0.243, 2.463, 17.758], [5.692, 9.586, 23.546], [10.678, 0.454, 15.439], [9.194, 4.339, 23.539], [2.052, 2.648, 19.832], [5.678, 3.873, 18.13], [9.362, 3.667, 15.583], [0.448, 6.477, 19.399], [5.694, 1.526, 23.479], [7.444, 4.027, 21.722], [5.69, 6.778, 23.486], [7.386, 7.316, 15.791], [5.755, 9.005, 16.07], [2.189, 9.145, 18.001], [3.054, 8.417, 15.61], [3.892, 4.448, 15.162], [6.595, 2.556, 9.672], [2.009, 3.585, 16.13], [9.644, 4.398, 12.953], [5.687, 5.384, 19.549], [7.495, 5.194, 17.673], [6.021, 1.225, 13.37], [9.472, 7.478, 12.703], [3.784, 1.92, 14.526], [0.745, 2.5, 13.718], [2.479, 8.37, 13.304], [7.425, 7.839, 17.897], [5.221, 6.614, 15.458], [7.132, 10.103, 12.557], [6.342, 1.265, 15.839], [7.454, 2.579, 17.815]]}, "notes_on_the_results": {"known_limit": "Where our DFT code holds a lanthanide's 4f shell in the core, it uses pslibrary's PAW files with an added f projector. That projector was set by agreement with VASP, so a repeat in VASP isn't wholly independent. "}, "run_times": ["melt and quench of 2 cells with the learned potential PET-MAD, 64 runs (164 atoms): 2,121 to 5,505 s each on 4 vCPUs (AMD EPYC, Intel Xeon).", "r²SCAN relaxation in our DFT code, 128 runs (164 atoms): 119 to 1,366 s each on 16 vCPUs (AMD EPYC, Intel Xeon).", "HSE06 single point in our DFT code, 4 runs (164 atoms): 464 to 1,400 s each on 16 vCPUs (AMD EPYC, Intel Xeon)."]}